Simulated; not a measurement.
{"formula": "BaY2O4", "space_group": "Pnma", "property": "point defect", "of": {"defect": "Zr on Y's site", "site": ["Y", "4c", 0.078, 0.25, 0.8911]}, "method": {"name": "DD-RSH-CAM supercell at one k-point, with the atoms relaxed from where r²SCAN left them after a search in PBEsol, and corrected for its size, with r²SCAN's changes of energy in a larger supercell of 168 atoms", "program": "VASP 6.6.1, with our DFT code for the band gap and the permittivities, and pydefect 0.10.1 for the correction", "known_error": "Seventeen donors' levels were 0.19 eV from measured ones on average, but the six deeper than 0.1 eV were 0.4 off and the worst 1.7; those tests had no larger supercell and no relaxation in the hybrid."}, "notes": ["An element's sites are numbered in the order in which the structure lists them.", "The remaining notes are on the crystal's structure and ground state.", "The gap in r²SCAN is typically 20 to 30% too narrow, by our tests."], "caution": "Some of these results are doubtful; see the notes after them.", "structure": {"cell": {"a": 10.412, "b": 3.455, "c": 12.127}, "sites": [["Ba", "4c", 0.2468, 0.25, 0.1491], ["Y", "4c", 0.0735, 0.25, 0.3889], ["Y", "4c", 0.078, 0.25, 0.8911], ["O", "4c", 0.0709, 0.25, 0.5742], ["O", "4c", 0.2906, 0.25, 0.8405], ["O", "4c", 0.384, 0.25, 0.5183], ["O", "4c", 0.4813, 0.25, 0.283]], "relaxed_in": "r²SCAN", "starting_structure": "a calculated one from the Materials Project"}, "values": {"stable_charges": null, "transition_levels": null}, "ground_state": {"method": "r²SCAN", "program": "our DFT code", "energy_above_hull_meV_per_atom": 0, "magnetic_order": "none"}, "notes_on_the_results": {"notes": ["Charges from +1 to −1 were calculated, in a supercell of 84 atoms whose images lie 10.4 Å apart. There, at one mean-value k-point, away from Γ, VASP relaxed 31 defect structures with PBEsol, and then, with r²SCAN, the best at each charge that the defect held. A relaxation stops, often at its first step in the second functional, once it is predicted to gain under 4 meV more in the first or 8 meV in the second, and that gain is counted. One that runs out of steps may have up to 50 meV left. The size correction (after Kumagai and Oba) uses a static permittivity of 17.5 to 18.7 by axis. Each of two sites of Y had its own search through the charges. The numbers here are for the site Y2, on which the defect costs least in r²SCAN, to within 0.05 eV, at a charge of 0.", "VASP then relaxed the perfect cell and two of the defect's structures in DD-RSH-CAM, on the same lattice. The perfect cell's atoms moved by up to 0.04 Å, which gained 0.11 eV, and the defect's structures were given the same moves beforehand. The valence-band top is the perfect cell's highest level, moved by r²SCAN's step from its k-point to the true top. The gap of 6.17 eV is DD-RSH-CAM's by our DFT code on r²SCAN's structure, plus the 0.01 eV by which relaxing widened it at the cell's k-point. DD-RSH-CAM's share of exact exchange falls from 100% at short range to 25% at long range, which is the inverse of the crystal's electronic permittivity, and is half way between at 0.3 Å.", "With r²SCAN, VASP also relaxed the states that are stable or nearly so in a larger supercell, of 168 atoms whose images lie 14.7 Å apart, and corrected them likewise. That changed their energies by −0.01 eV at +1 and +0.01 eV at 0. DD-RSH-CAM wasn't run in that cell, and its energies at those charges are given the same changes.", "Its levels in DD-RSH-CAM aren't settled, since at a charge of 0 a carrier has a wide orbital, which in so small a cell gains up to 0.4 eV too much by exchange with itself.", "Counting from the valence-band top, the study from r²SCAN's energies, in HSE06's gap of 4.8 eV, has (+1/0) at 4.72 eV. That puts (+1/0) 0.12 eV below HSE06's conduction-band bottom. That study's energy at a charge of 0 isn't plain r²SCAN's, whose self-interaction tends to spread a carrier. The trapped electron's energy is taken from its orbital, as calculated in the same structure without that carrier. Not all of that study's levels are settled.", "These further numbers aren't settled. By DD-RSH-CAM's own states, at +1 and 0, (+1/0) lies 0.27 eV below the conduction-band bottom. The energy of so spread an electron depends on the cell. At its one k-point, the perfect crystal's lowest empty level lies 0.31 eV above the conduction-band bottom, and the electron gains up to 0.40 eV by exchange with itself.", "The remaining notes are on the crystal's structure and ground state.", "Learned potentials relaxed some other structures of this formula and put them higher, and DFT didn't calculate them, so one may still be lower."]}, "run_times": {"this_property": ["Our DFT code, r²SCAN DFPT permittivity and Born charges with their ground state (28 atoms, 24 k-points, further k-points of its own for the field's response): 86 s on 4 vCPUs (Intel Xeon 6975P-C).", "Our DFT code, RPA@r²SCAN dielectric matrix at one q-point with its ground state (28 atoms, 3 k-points, 1,820 empty bands, 150 eV screening cutoff): 50 s on 16 vCPUs (AMD EPYC).", "Our DFT code, DD-RSH-CAM single point (28 atoms, 12 k-points): 3.8 min on 16 vCPUs (Intel Xeon).", "Our DFT code, DD-RSH-CAM's screened stand-in single point with band energies (28 atoms, 12 k-points, bands at 4 k-points): 1.9 min on 16 vCPUs (AMD EPYC).", "Our DFT code, r²SCAN single point (28 atoms, 24 k-points): 22 s on 4 vCPUs (Intel Xeon 6975P-C).", "Our DFT code, HSE06 single point with band energies (28 atoms, 12 k-points, bands at 4 k-points): 2.0 min on 16 vCPUs (AMD EPYC).", "Our DFT code, r²SCAN single point with band energies (28 atoms, 48 k-points, bands at 4 k-points): 22 s on 4 vCPUs (Intel Xeon 6975P-C).", "Our DFT code, r²SCAN DFPT Γ-point phonons, permittivity and Born charges with their ground state (28 atoms, 24 k-points, further k-points of its own for the field's response): 56 s on 16 vCPUs (AMD EPYC).", "pydefect, finite-size charge corrections, 41 runs: 2 to 4 s each on 4 vCPUs, summing to 1.8 min.", "Its runs, timed or not, include those on the perfect crystal, and the semilocal search for the defect's structures."]}}